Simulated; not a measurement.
{"formula": "BaAgIn2", "space_group": "R3m", "property": "plasma frequency and Fermi velocity", "method": {"name": "r²SCAN", "program": "The DFT code and BoltzTraP2 26.3.1", "known_error": "In our tests on 28 metals, its plasma frequencies missed the measured ones by 13% in the median and were mostly too high, most of all in the magnets Fe and FeSn, at 1.7 and 2.6 times the measured."}, "notes": ["BoltzTraP2 interpolated the bands from 196 irreducible k-points. The sums over the Fermi surface are at 300 K, without spin–orbit coupling. The plasma frequency is Drude's, unscreened. All electrons are taken to have one mean free path λ, which isn't calculated. Correlations that make electrons heavier are left out."], "structure": {"cell": {"a": 4.801, "c": 18.738}, "sites": [["Ba", "3a", 0, 0, 0], ["Ag", "3a", 0, 0, 0.1862], ["In", "3a", 0, 0, 0.5374], ["In", "3a", 0, 0, 0.7914]], "relaxed_in": "r²SCAN", "starting_structure": "a calculated one from the Alexandria database"}, "values": {"plasma_frequency_eV": 4.21, "rms_fermi_velocity_1e5_m_per_s": 7.01, "resistivity_times_mean_free_path_1e-16_ohm_m2": 21.1, "lowest_plasma_frequency_eV": 3.11, "highest_plasma_frequency_eV": 4.66, "resistivity_times_mean_free_path_along_best_axis_1e-16_ohm_m2": 18.6, "resistivity_times_mean_free_path_along_worst_axis_1e-16_ohm_m2": 28.6}, "ground_state": {"method": "r²SCAN", "program": "dft", "energy_above_hull_meV_per_atom": 84, "magnetic_order": "none"}, "notes_on_the_results": {"notes": ["The plasma frequency is 4.66 eV in the ab plane and 3.11 along c, with a root mean square of 4.21. On their own k-mesh, these sums have 0.43 states per eV and atom at the Fermi level.", "The resistivity times λ is 18.6 × 10⁻¹⁶ Ω m² in the ab plane and 28.6 along c, with a harmonic mean of 21.1.", "The remaining notes are on the crystal's structure and ground state.", "Another structure of this formula, one from Alexandria in space group P2_1/m, lies 36 meV per atom below the crystal."]}, "run_times": {"this_property": ["r²SCAN single point with band energies, 3 runs (4 atoms, 320 k-points): from 16 s (bands at 72 k-points) to 34 s (bands at 320 k-points) on 4 vCPUs (Intel Xeon), summing to 80 s.", "BoltzTraP2, band interpolation and Boltzmann transport, 2 runs (4 atoms, 3 bands): 9 s (196 irreducible k-points) and 10 s (72 irreducible k-points) on 4 vCPUs (AMD EPYC).", "Together these used 6.6 vCPU-minutes."]}}